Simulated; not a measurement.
{"series": "The ions of PtCl2L (L neutral), in the gas", "what_changes": "the ligand L", "about": "These values are gathered from the members' own records, and the series may have further members that aren't given here. A pair of members is compared in the methods that have both. The methods disagree on it if two put it in opposite orders, each by more than any stated margin, and it's otherwise too close to tell if one is within that margin. Signs are counted likewise. A percentage is null where the mean size is within the margin. Agreement between methods doesn't show that they're right.", "quantities": [{"quantity": "the vertical ionisation energy, in eV", "methods_and_checks": ["Single points in PySCF, in a triple-zeta basis with diffuse functions (quadruple zeta for CCSD(T)), on ωB97X-D3(BJ) structures, with a shared spin–orbit shift and, unless the value is vertical, zero-point energy. A member may never have been made. The check that follows covers only the members that are marked as within it. On 24 measured vertical ionisation energies of transition metals' compounds (d⁰ and d¹⁰ halides and oxides, metallocenes and two carbonyls), ωB97M-V is off by a mean of 0.22 eV (2.3%), which passes the limit of 5% that was set beforehand, as do its trends."], "members": [{"member": "PtCl2(cod) (L = cod, 1,5-cyclooctadiene)", "ωB97M-V": 9.01, "PBE0-D3(BJ)": 8.72, "r²SCAN-D4": 8.53, "B2GP-PLYP-D3(BJ)": 8.83}, {"member": "PtCl2(CO) (L = CO, carbonyl)", "ωB97M-V": 10.06, "PBE0-D3(BJ)": 9.82, "r²SCAN-D4": 9.6, "B2GP-PLYP-D3(BJ)": 9.86, "CCSD(T)": 9.99}, {"member": "PtCl2(PMe3) (L = PMe3, trimethylphosphine)", "ωB97M-V": 8.38, "PBE0-D3(BJ)": 8.15, "r²SCAN-D4": 7.95, "B2GP-PLYP-D3(BJ)": 8.34}, {"member": "PtCl2(tmeda) (L = tmeda, tetramethylethylenediamine)", "ωB97M-V": 7.81, "PBE0-D3(BJ)": 7.53, "r²SCAN-D4": 7.31, "B2GP-PLYP-D3(BJ)": 7.83}], "agreement": {"margin": 0.05, "all methods": {"on_each_member's_sign": {"agree": 4, "disagree": 0}, "on_each_pair's_order": {"agree": 6, "disagree": 0}}, "PBE0-D3(BJ) against ωB97M-V": {"on_each_member's_sign": {"agree": 4, "disagree": 0}, "on_each_pair's_order": {"agree": 6, "disagree": 0}, "mean_difference": -0.26, "mean_absolute_difference_as_percent_of_the_mean_size": 2.9, "mean_absolute_difference_in_changes_between_members_as_percent_of_their_mean_size": 3.0}, "r²SCAN-D4 against ωB97M-V": {"on_each_member's_sign": {"agree": 4, "disagree": 0}, "on_each_pair's_order": {"agree": 6, "disagree": 0}, "mean_difference": -0.468, "mean_absolute_difference_as_percent_of_the_mean_size": 5.3, "mean_absolute_difference_in_changes_between_members_as_percent_of_their_mean_size": 3.1}, "B2GP-PLYP-D3(BJ) against ωB97M-V": {"on_each_member's_sign": {"agree": 4, "disagree": 0}, "on_each_pair's_order": {"agree": 6, "disagree": 0}, "mean_difference": -0.1, "mean_absolute_difference_as_percent_of_the_mean_size": 1.2, "mean_absolute_difference_in_changes_between_members_as_percent_of_their_mean_size": 10.8}}}, {"quantity": "the adiabatic ionisation energy, in eV", "methods_and_checks": ["Single points in PySCF, in a triple-zeta basis with diffuse functions (quadruple zeta for CCSD(T)), on ωB97X-D3(BJ) structures, with a shared spin–orbit shift and, unless the value is vertical, zero-point energy. A member may never have been made. Each ion has the lowest form that any start reached. Other isomers weren't searched for, and may lie lower. The check that follows covers only the members that are marked as within it. On 23 measured adiabatic ionisation energies of transition metals' compounds (small oxides, carbonyls, Cp compounds and three monofluorides), ωB97M-V is off by a mean of 0.22 eV (2.9%), which passes the limit of 5% that was set beforehand, as do its trends."], "members": [{"member": "PtCl2(cod) (L = cod, 1,5-cyclooctadiene)", "ωB97M-V": 8.85, "PBE0-D3(BJ)": 8.65, "r²SCAN-D4": 8.62, "B2GP-PLYP-D3(BJ)": 8.83}, {"member": "PtCl2(CO) (L = CO, carbonyl)", "ωB97M-V": 9.89, "PBE0-D3(BJ)": 9.71, "r²SCAN-D4": 9.56, "B2GP-PLYP-D3(BJ)": 9.78, "CCSD(T)": 9.87}, {"member": "PtCl2(PMe3) (L = PMe3, trimethylphosphine)", "ωB97M-V": 8.14, "PBE0-D3(BJ)": 7.92, "r²SCAN-D4": 7.76, "B2GP-PLYP-D3(BJ)": 8.1}, {"member": "PtCl2(tmeda) (L = tmeda, tetramethylethylenediamine)", "ωB97M-V": 7.71, "PBE0-D3(BJ)": 7.44, "r²SCAN-D4": 7.25, "B2GP-PLYP-D3(BJ)": 7.62}], "agreement": {"margin": 0.05, "all methods": {"on_each_member's_sign": {"agree": 4, "disagree": 0}, "on_each_pair's_order": {"agree": 6, "disagree": 0}}, "PBE0-D3(BJ) against ωB97M-V": {"on_each_member's_sign": {"agree": 4, "disagree": 0}, "on_each_pair's_order": {"agree": 6, "disagree": 0}, "mean_difference": -0.217, "mean_absolute_difference_as_percent_of_the_mean_size": 2.5, "mean_absolute_difference_in_changes_between_members_as_percent_of_their_mean_size": 4.0}, "r²SCAN-D4 against ωB97M-V": {"on_each_member's_sign": {"agree": 4, "disagree": 0}, "on_each_pair's_order": {"agree": 6, "disagree": 0}, "mean_difference": -0.35, "mean_absolute_difference_as_percent_of_the_mean_size": 4.0, "mean_absolute_difference_in_changes_between_members_as_percent_of_their_mean_size": 10.2}, "B2GP-PLYP-D3(BJ) against ωB97M-V": {"on_each_member's_sign": {"agree": 4, "disagree": 0}, "on_each_pair's_order": {"agree": 6, "disagree": 0}, "mean_difference": -0.065, "mean_absolute_difference_as_percent_of_the_mean_size": 0.8, "mean_absolute_difference_in_changes_between_members_as_percent_of_their_mean_size": 4.4}}}, {"quantity": "the adiabatic electron affinity, in eV", "methods_and_checks": ["Single points in PySCF, in a triple-zeta basis with diffuse functions (quadruple zeta for CCSD(T)), on ωB97X-D3(BJ) structures, with a shared spin–orbit shift and, unless the value is vertical, zero-point energy. A member may never have been made. Each ion has the lowest form that any start reached. Other isomers weren't searched for, and may lie lower. The check that follows covers only the members that are marked as within it. On 36 measured adiabatic electron affinities of transition metals' compounds (mostly oxides and carbonyls, with only two halides), ωB97M-V is off by a mean of 0.20 eV (9.8%), which passes the limit of 12% that was set beforehand, as do its trends."], "members": [{"member": "PtCl2(cod) (L = cod, 1,5-cyclooctadiene)", "ωB97M-V": 1.22, "PBE0-D3(BJ)": 1.15, "r²SCAN-D4": 1.18, "B2GP-PLYP-D3(BJ)": 1.15}, {"member": "PtCl2(CO) (L = CO, carbonyl)", "ωB97M-V": 3.18, "PBE0-D3(BJ)": 3.14, "r²SCAN-D4": 3.19, "B2GP-PLYP-D3(BJ)": 3.21, "CCSD(T)": 3.18}, {"member": "PtCl2(PMe3) (L = PMe3, trimethylphosphine)", "ωB97M-V": 1.66, "PBE0-D3(BJ)": 1.57, "r²SCAN-D4": 1.62, "B2GP-PLYP-D3(BJ)": 1.55}, {"member": "PtCl2(tmeda) (L = tmeda, tetramethylethylenediamine)", "note": "PtCl2(tmeda)⁻ has 2 stretched or broken Pt–N bonds (4.54, 4.75 Å). Without the long bonds, its pieces are PtCl2 (Hirshfeld charge -0.83) and C6H16N2 (Hirshfeld charge -0.17). So this value isn't comparable with an intact ion's.", "ωB97M-V": 0.6, "PBE0-D3(BJ)": 0.59, "r²SCAN-D4": 0.56, "B2GP-PLYP-D3(BJ)": 0.31}], "agreement": {"margin": 0.05, "all methods": {"on_each_member's_sign": {"agree": 4, "disagree": 0}, "on_each_pair's_order": {"agree": 6, "disagree": 0}}, "PBE0-D3(BJ) against ωB97M-V": {"on_each_member's_sign": {"agree": 4, "disagree": 0}, "on_each_pair's_order": {"agree": 6, "disagree": 0}, "mean_difference": -0.0525, "mean_absolute_difference_as_percent_of_the_mean_size": 3.2, "mean_absolute_difference_in_changes_between_members_as_percent_of_their_mean_size": 3.3}, "r²SCAN-D4 against ωB97M-V": {"on_each_member's_sign": {"agree": 4, "disagree": 0}, "on_each_pair's_order": {"agree": 6, "disagree": 0}, "mean_difference": -0.0275, "mean_absolute_difference_as_percent_of_the_mean_size": 2.0, "mean_absolute_difference_in_changes_between_members_as_percent_of_their_mean_size": 1.8}, "B2GP-PLYP-D3(BJ) against ωB97M-V": {"on_each_member's_sign": {"agree": 4, "disagree": 0}, "on_each_pair's_order": {"agree": 6, "disagree": 0}, "mean_difference": -0.11, "mean_absolute_difference_as_percent_of_the_mean_size": 7.5, "mean_absolute_difference_in_changes_between_members_as_percent_of_their_mean_size": 12.2}}}, {"quantity": "the peak of the total cross section for ionisation by electrons, in Å²", "methods_and_checks": ["The binary-encounter-Bethe (BEB) model, on PySCF's Hartree–Fock orbitals with its threshold moved to DFT's ionisation energy, or on G₀W₀'s levels from ωB97X-D3(BJ). Both have core potentials beyond Ne. On 1 measured peak cross section of a transition metal's compound, BEB on Hartree–Fock's levels is off by 0.30 Å² (2.0%), but that is too few to judge."], "members": [{"member": "PtCl2(cod) (L = cod, 1,5-cyclooctadiene)", "BEB on Hartree–Fock's levels": 29.9, "BEB on G₀W₀'s levels": 34.8}, {"member": "PtCl2(CO) (L = CO, carbonyl)", "BEB on Hartree–Fock's levels": 13.4, "BEB on G₀W₀'s levels": 15.6}, {"member": "PtCl2(PMe3) (L = PMe3, trimethylphosphine)", "BEB on Hartree–Fock's levels": 23.6, "BEB on G₀W₀'s levels": 27.7}, {"member": "PtCl2(tmeda) (L = tmeda, tetramethylethylenediamine)", "BEB on Hartree–Fock's levels": 32.3, "BEB on G₀W₀'s levels": 38.4}], "agreement": {"BEB on G₀W₀'s levels against BEB on Hartree–Fock's levels": {"on_each_member's_sign": {"agree": 4, "disagree": 0}, "on_each_pair's_order": {"agree": 6, "disagree": 0}, "mean_difference": 4.32, "mean_absolute_difference_as_percent_of_the_mean_size": 17.4, "mean_absolute_difference_in_changes_between_members_as_percent_of_their_mean_size": 19.8}}}, {"quantity": "the mean static electronic polarisability, in Å³", "methods_and_checks": ["ωB97M-V without its VV10 term, in PySCF, with all electrons in x2c-TZVPPall and diffuse functions. The polarisability is the electronic part alone, from the dipole in small static fields. The check that follows covers only the members that are marked as within it. On 16 measured polarisabilities (of hydrides, halides, three metallocenes and OsO4), ωB97M-V is off by a mean of 0.31 Å³ (3.6%), which passes the limit of 6% that was set beforehand, as do its trends."], "members": [{"member": "PtCl2(cod) (L = cod, 1,5-cyclooctadiene)", "ωB97M-V": 22.8}, {"member": "PtCl2(CO) (L = CO, carbonyl)", "ωB97M-V": 12.0}, {"member": "PtCl2(PMe3) (L = PMe3, trimethylphosphine)", "ωB97M-V": 18.9}, {"member": "PtCl2(tmeda) (L = tmeda, tetramethylethylenediamine)", "ωB97M-V": 23.1}]}]}